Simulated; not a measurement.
{"formula": "Co4MnSe8", "space_group": "F-43m", "property": "magnetocrystalline anisotropy and orbital moments", "method": {"name": "r²SCAN with spin–orbit coupling, by second variation with a local stand-in for r²SCAN's exchange–correlation kernel in the spins' response", "program": "dft", "known_error": "We haven't tested its orbital moments against measurements."}, "notes": ["Orbital moments are means over a site's atoms, within atomic spheres, in second variation, and positive where parallel to the atom's spin.", "The finest k-mesh has 216 points, with 142 empty bands and a smearing of 0.1 eV.", "An element's sites are numbered as they come in the structure.", "The remaining notes are on the crystal's structure and ground state.", "Without a U, r²SCAN can turn an insulating sulfide or selenide with moments into a metal, as r²SCAN did GaV₄S₈ in our tests, though most such metals had no gap in HSE06 either.", "r²SCAN can give a metal moments that are too large, or that the real one lacks, and can choose the wrong order."], "caution": "The crystal's structure or ground state is in some doubt; see the notes after the results.", "structure": {"cell": {"a": 10.031}, "sites": [["Co", "16e", 0.3785, 0.3785, 0.3785], ["Mn", "4a", 0, 0, 0], ["Se", "16e", 0.138, 0.138, 0.138], ["Se", "16e", 0.6117, 0.6117, 0.6117]], "relaxed_in": "r²SCAN", "starting_structure": "a calculated one from the Alexandria database"}, "values": {"anisotropy_constant_MJ_per_m3": null, "spin_magnetisation_T": 0.14, "orbital_moments_μB": {"spins along a": {"Co": 0.014, "Mn": 0.022, "Se1": 0.007, "Se2": 0.005}}}, "ground_state": {"method": "r²SCAN", "program": "dft", "energy_above_hull_meV_per_atom": 42, "magnetic_order": "ferromagnetic"}, "notes_on_the_results": {"notes": ["Spin–orbit coupling is added to the collinear state by second variation. In r²SCAN the spin moments within atomic spheres are Mn 3.73, Se1 −0.11, Se2 −0.07 μB.", "The crystal and its order are cubic, so to second order in the coupling no direction is favoured. The fourth-order constant that is left isn't calculated. In a metal it is usually some hundredths of a MJ/m³, but can be much more where an atom has a large orbital moment.", "The remaining notes are on the crystal's structure and ground state.", "The Mn ions lie on a symmetry axis and, by a rough count from the net moment, may have their d level partly filled. Uniform strains that split it led to no clearly lower state, but no run started from a Jahn–Teller distortion that alternates from ion to ion. So r²SCAN could have missed a gap that needs such a distortion, or an order of the orbitals or charges."]}, "run_times": {"this_property": ["r²SCAN single point with force-theorem magnetic anisotropy (13 atoms, 6×6×6 k-mesh, spin-polarised): 2.6 min on 4 vCPUs (AMD EPYC)."]}}